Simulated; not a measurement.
{"formula": "CoAuS2", "space_group": "P6_3/mmc", "property": "phonon spectrum", "method": {"name": "harmonic phonons by finite displacements in r²SCAN", "program": "The DFT code for the forces and phonopy 4.13 for the interpolation, with our own scripts for the force constants and sums", "known_error": "In our tests of r²SCAN on insulators without moments, the highest optical frequency at Γ, without any longitudinal shift, was typically 1.3% from the measured one (91 crystals) and the entropy at 298 K 1.2% (62), with nine in ten within about 6 and 4%, but one soft polar mode was 30% too low."}, "notes": ["The force constants are from frozen waves at 4 distinct wavevectors, on a superlattice that is at least 6 Å across.", "The LO–TO splitting is from Born charges and ε∞ found by perturbation theory with r²SCAN.", "On a superlattice under 10 Å across the displacements may be off by 5% or more, since it has few of the long waves on which they rest.", "The sums over the modes are given whether or not the crystal survives to each temperature, and leave out anharmonicity and thermal expansion.", "An instability between the calculated wavevectors could be missed, as could a weak one to a uniform strain.", "The Debye temperature is that of a Debye spectrum with the same mean frequency, and can lie far from the usual one, which rests on the sound waves.", "The dispersion's lines are in the reciprocal axes of the conventional cell, and run from Γ up to the wave that doubles the primitive cell. A point with * is interpolated, which is least sure for the lowest branches, and can make a real mode imaginary. At ζ = 0 the longitudinal modes have their shift for that direction. On a superlattice under 10 Å across, a low mode with * can be off by half or more, as one was in our test of HfVGe.", "The values leave out spin–orbit coupling.", "The remaining notes are on the crystal's structure and ground state.", "With spin–orbit coupling a gap in r²SCAN is usually too narrow, so it needn't be nearer the real one than the gap without."], "structure": {"cell": {"a": 3.356, "c": 13.816}, "sites": [["Co", "2a", 0, 0, 0], ["Au", "2c", "1/3", "2/3", 0.25], ["S", "4f", "1/3", "2/3", 0.0825]], "relaxed_in": "r²SCAN", "starting_structure": "a calculated one from the Alexandria database"}, "values": {"has_imaginary_modes": false, "highest_frequency_cm-1": 437, "optical_frequencies_at_gamma_cm-1": [43, 43, 59, 59, 93, 93, 118, 188, 210, 294, 294, 309, 309, 406, 406, 418, 418, 428, 428, 437, 437], "frequencies_at_zone_boundary_cm-1": {"A": [22, 22, 22, 22, 78, 78, 80, 80, 80, 80, 203, 203, 301, 301, 301, 301, 412, 412, 412, 412, 428, 428, 437, 437], "M": [40, 48, 49, 52, 104, 106, 189, 195, 234, 246, 287, 305, 310, 314, 339, 356, 357, 372, 374, 393, 395, 400, 409, 411], "L": [43, 43, 51, 51, 106, 106, 192, 192, 240, 240, 295, 295, 312, 312, 345, 345, 367, 367, 385, 385, 398, 398, 410, 410]}, "dispersion_cm-1": {"(ζ, 0, 0)": {"ζ = 0": [0, 0, 0, 43, 43, 59, 59, 93, 94, 118, 188, 210, 294, 294, 309, 309, 406, 406, 418, 418, 428, 428, 437, 437], "ζ = 1/8*": [34, 37, 44, 56, 57, 75, 103, 105, 121, 129, 194, 210, 294, 304, 311, 320, 402, 403, 414, 415, 424, 424, 433, 433], "ζ = 1/4*": [48, 48, 51, 54, 70, 113, 126, 140, 193, 205, 212, 216, 295, 313, 326, 342, 391, 392, 403, 405, 414, 417, 422, 423], "ζ = 3/8*": [43, 49, 50, 52, 93, 110, 170, 177, 227, 235, 266, 275, 291, 309, 347, 363, 367, 379, 380, 396, 402, 407, 412, 414], "ζ = 1/2": [40, 48, 49, 52, 104, 106, 189, 195, 234, 246, 287, 305, 310, 314, 339, 356, 357, 372, 374, 393, 395, 400, 409, 411]}, "(ζ, ζ, 0)": {"ζ = 0": [0, 0, 0, 43, 43, 59, 59, 93, 94, 118, 188, 210, 294, 294, 309, 309, 406, 406, 418, 418, 428, 428, 437, 437], "ζ = 1/6*": [47, 50, 51, 53, 79, 113, 149, 160, 212, 219, 219, 223, 301, 320, 328, 343, 385, 388, 397, 402, 411, 414, 418, 419], "ζ = 1/4*": [43, 48, 50, 50, 100, 110, 212, 220, 233, 244, 271, 278, 314, 336, 338, 349, 361, 365, 378, 379, 401, 406, 406, 407], "ζ = 1/3*": [43, 48, 48, 48, 107, 107, 233, 251, 267, 267, 271, 271, 340, 341, 341, 343, 353, 358, 358, 362, 399, 399, 403, 403], "ζ = 1/2": [40, 48, 49, 52, 104, 106, 189, 195, 234, 246, 287, 305, 310, 314, 339, 356, 357, 372, 374, 393, 395, 400, 409, 411]}, "(0, 0, ζ)": {"ζ = 0": [0, 0, 0, 43, 43, 59, 59, 93, 93, 118, 188, 211, 294, 294, 309, 309, 406, 406, 418, 418, 428, 429, 437, 437], "ζ = 1/8*": [5, 5, 21, 40, 40, 62, 62, 92, 92, 115, 190, 211, 294, 294, 308, 308, 406, 406, 417, 417, 428, 429, 437, 437], "ζ = 1/4*": [11, 11, 34, 34, 41, 68, 68, 90, 90, 106, 194, 209, 296, 296, 307, 307, 408, 408, 416, 416, 428, 429, 437, 437], "ζ = 3/8*": [16, 16, 28, 28, 60, 74, 74, 86, 86, 93, 198, 206, 298, 298, 304, 304, 410, 410, 415, 415, 428, 429, 437, 437], "ζ = 1/2": [22, 22, 22, 22, 78, 78, 80, 80, 80, 80, 203, 203, 301, 301, 301, 301, 412, 412, 412, 412, 428, 428, 437, 437]}}, "density_of_states": {"bin_width_cm-1": 25, "percent_of_modes": [0, 11, 7, 3, 7, 1, 2, 3, 5, 6, 2, 5, 7, 7, 7, 9, 17, 2]}, "mean_frequency_cm-1": 256, "mean_frequency_by_element_cm-1": {"Co": 273, "Au": 77, "S": 337}, "debye_temperature_of_the_mean_frequency_K": 491, "widest_gap_cm-1": 0, "zero_point_energy_meV_per_atom": 47.6, "vibrational_free_energy_meV_per_atom": {"50 K": 47, "100 K": 43, "200 K": 28, "298 K": 5, "600 K": -108, "1000 K": -316}, "vibrational_entropy_J_per_K_mol_atoms": {"50 K": 4.0, "100 K": 9.3, "200 K": 19.3, "298 K": 27.3, "600 K": 43.4, "1000 K": 55.8}, "isochoric_heat_capacity_J_per_K_mol_atoms": {"50 K": 5.5, "100 K": 10.6, "200 K": 18.3, "298 K": 21.4, "600 K": 24.0, "1000 K": 24.6}, "isochoric_specific_heat_at_298_K_J_per_g_K": 0.268, "mean_on_site_force_constant_N_per_m": {"Co": 289, "Au": 112, "S": 229}, "rms_displacement_along_one_axis_at_298_K_Å": {"Co": 0.061, "Au": 0.109, "S": 0.067}, "rms_displacement_along_one_axis_at_0_K_Å": {"Co": 0.035, "Au": 0.038, "S": 0.043}, "rms_displacement_by_axis_at_298_K_Å": {"Co": {"c": 0.057, "perpendicular to c": 0.064}, "Au": {"c": 0.062, "perpendicular to c": 0.126}, "S": {"c": 0.059, "perpendicular to c": 0.071}}}, "ground_state": {"method": "r²SCAN", "program": "dft", "energy_above_hull_meV_per_atom": 0, "magnetic_order": "none"}, "notes_on_the_results": {"notes": ["The optical frequencies at Γ are without the shift of the longitudinal modes, which takes none above the highest.", "The zone's boundary is listed only where a wave doubles the cell. The softest mode there has 52% of its kinetic energy on Au, 25% on S and 24% on Co, and moves the atoms mostly perpendicular to c.", "The spectrum has no gap wider than 6 cm⁻¹.", "The remaining notes are on the crystal's structure and ground state.", "At its size, the gap in r²SCAN is typically 20 to 40% too narrow, by our tests, and can be under half the real one."]}, "run_times": {"this_property": ["r²SCAN single point (8 atoms, 576 k-points): 18 s on 4 vCPUs (AMD EPYC).", "r²SCAN single point, 17 runs: from 15 s (8 atoms, 576 k-points) to 49 s (16 atoms, 288 k-points) on 16 vCPUs, summing to 8.5 min.", "r²SCAN DFPT permittivity and Born charges with their ground state (8 atoms, 243 k-points, further k-points of its own for the field's response): 17 s on 16 vCPUs (AMD EPYC).", "phonopy, phonon spectrum and thermal properties from given force constants (8 atoms): 3 s on 4 vCPUs (AMD EPYC).", "phonopy, phonon density of states from given force constants (8 atoms): 2 s on 4 vCPUs (AMD EPYC).", "phonopy, phonon dispersion from given force constants (8 atoms): 1 s on 4 vCPUs (AMD EPYC).", "Together these used 2.4 vCPU-hours."]}}